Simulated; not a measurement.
{"formula": "Sc2RhAg", "space_group": "P4/mmm", "property": "plasma frequency and Fermi velocity", "method": {"name": "r²SCAN", "program": "The DFT code and BoltzTraP2 26.3.1", "known_error": "In our tests on 28 metals, its plasma frequencies missed the measured ones by 13% in the median and were mostly too high, most of all in the magnets Fe and FeSn, at 1.7 and 2.6 times the measured."}, "notes": ["BoltzTraP2 interpolated the bands from 640 irreducible k-points. The sums over the Fermi surface are at 300 K, without spin–orbit coupling. The plasma frequency is Drude's, unscreened. All electrons are taken to have one mean free path λ, which isn't calculated. Correlations that make electrons heavier are left out."], "caution": "The crystal's structure or ground state is in some doubt; see the notes after the results.", "structure": {"cell": {"a": 4.715, "c": 3.255}, "sites": [["Sc", "2e", 0, 0.5, 0.5], ["Rh", "1a", 0, 0, 0], ["Ag", "1c", 0.5, 0.5, 0]], "relaxed_in": "r²SCAN", "starting_structure": "a calculated one from the Alexandria database"}, "values": {"plasma_frequency_eV": 5.53, "rms_fermi_velocity_1e5_m_per_s": 6.03, "resistivity_times_mean_free_path_1e-16_ohm_m2": 9.95, "lowest_plasma_frequency_eV": 4.63, "highest_plasma_frequency_eV": 5.92, "resistivity_times_mean_free_path_along_best_axis_1e-16_ohm_m2": 8.78, "resistivity_times_mean_free_path_along_worst_axis_1e-16_ohm_m2": 13.6}, "ground_state": {"method": "r²SCAN", "program": "dft", "energy_above_hull_meV_per_atom": 58, "magnetic_order": "none"}, "notes_on_the_results": {"notes": ["The plasma frequency is 5.92 eV in the ab plane and 4.63 along c, with a root mean square of 5.53. On their own k-mesh, these sums have 0.58 states per eV and atom at the Fermi level.", "The resistivity times λ is 8.78 × 10⁻¹⁶ Ω m² in the ab plane and 13.6 along c, with a harmonic mean of 9.95.", "The remaining notes are on the crystal's structure and ground state.", "Another structure of this formula, one from Alexandria in space group P4/mmm too but with its atoms arranged differently, lies 46 meV per atom below the crystal."]}, "run_times": {"this_property": ["r²SCAN single point with band energies, 5 runs (4 atoms, 588 k-points): from 6 s (bands at 270 k-points) to 16 s (bands at 640 k-points) on 4 vCPUs (Intel Xeon), summing to 62 s.", "BoltzTraP2, band interpolation and Boltzmann transport, 3 runs (4 atoms, 6 bands): from 5 s (270 irreducible k-points) to 7 s (640 irreducible k-points) on 4 vCPUs (AMD EPYC), summing to 18 s.", "Together these used 5.3 vCPU-minutes."]}}